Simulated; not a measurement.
{"property": "core-level binding energies and their shifts (XPS)", "surface": "β-Si₃N₄(0001) with 6.0 NH₂ and 6.0 NH per nm²", "species": "What this step leaves on the surface.", "step": "Co-reactant's ligand exchange, on β-Si₃N₄(0001) with 6.0 NH₂ and 6.0 NH per nm²: first Hf(NEtMe)₄ binds at N–H and loses NEtMe as HNEtMe; then NH₃ replaces the grafted group's NEtMe with NH₂, releasing HNEtMe (twice); and in this step NH₃ replaces the grafted group's NEtMe with NH₂, releasing HNEtMe", "equation": "N–Hf(NH₂)₂(NEtMe)* + NH₃ → N–Hf(NH₂)₃* + HNEtMe", "notation": "A star marks what is bound to the surface. The atoms before a grafted atom count the surface's hydrogens that its ligands have taken, and it may be bonded to more. NEtMe is ethylmethylamido.", "molecules": ["Hf(NEtMe)₄, tetrakis(ethylmethylamido)hafnium (TEMAH)", "NH₃, ammonia", "HNEtMe, ethylmethylamine"], "structure_from": "r²SCAN+rVV10 in our DFT code relaxed it, after a search with a learned potential. Nothing here shows that the step occurs, and the product may have lower forms.", "series": ["Core levels after a step on β-Si₃N₄(0001) with 6.0 NH₂ and 6.0 NH per nm²: first HfL₄ binds at N–H and loses L as HL; then NH₃ replaces the grafted group's L with NH₂, releasing HL (twice); and in this step NH₃ replaces the grafted group's L with NH₂, releasing HL, changing the ligand L", "Core levels after a step on β-Si₃N₄(0001) with 6.0 NH₂ and 6.0 NH per nm²: NH₃ replaces one NEtMe of grafted Hf(NEtMe)₄ after another, changing the number of ligands already replaced"], "slab": "The slab was cut from the bulk crystal, with five atomic planes. Its lowest layers are held at the bulk's places, and their cut bonds are capped with H. Its top was annealed with the learned potential PET-MAD-S 1.6, and r²SCAN+rVV10 then chose among several forms. Here its cell has 45 Si, 72 N, 50 H and Hf in all, on 1.50 nm², which makes 0.67 of the added species per nm². The crystal's own narrow channels run straight through the slab, to its held back.", "definition": "A binding energy is the energy that takes one electron out of that atom's core shell, with the other electrons relaxed and the nuclei held, as in the main line of an X-ray photoelectron spectrum (XPS). It counts from the clean face's vacuum level, with the substrate's own lines held where they are on the clean face, as spectra are aligned in practice. A measured spectrum counts from the sample's Fermi level, and so lies several eV lower, so it's the distances between the lines here, the substrate's included, that compare with one. A shift is this line less the other, so that a positive one is a higher binding energy. Its initial-state part is the change in the depth of the shell's Kohn–Sham level without a hole, and its final-state part is the rest, which is negative where the hole is better screened. Satellites, multiplets and vibrations are left out.", "method": "Plane-wave PAW DFT in VASP 6.6.1, in r²SCAN, HSE06 and PBEsol, all on that one structure, with a cutoff of 450 eV, real-space projectors, Gaussian smearing of 0.05 eV, the Γ point, and the Coulomb kernel cut off across the vacuum. The PAW files are Si_GW, N_GW, H and Hf_sv_GW. Each energy is the difference of two self-consistent total energies, with and without the hole (ΔSCF). The hole is spherical and has no spin, and the rest of the core is frozen. The runs have no spin. The electron leaves the slab. Our own classical correction turns the thin slab, with a hole in every cell, into a thick solid with one hole. It treats the hole as a charge in a layered dielectric (after Komsa and Pasquarello, Phys. Rev. Lett. 110, 095505, 2013), whose permittivity is the slab's own answer to a field in r²SCAN. With a hole the bands' fillings are held, with few or no empty bands, so VASP's warnings of too few bands and of their order are expected. The energy is minimised until a step gains under 3 meV, or for at most 16 steps (twice, if those still gain over 30), in PBEsol from the ground state's orbitals, and then in each other functional from the last one's. That aims at the state which grows out of the ground state, though where the hole pulls an empty level down, electrons can drift into it. Charges are Bader's, from critic2, and count the hole's own. They're only a rough guide to a shift, since a hole makes its atom's basin swell, and the border between two atoms of one element moves easily. So a species' gain of Bader electrons overstates what the hole draws from the slab, most of all where its atom is bonded to the surface. A bond here is a distance within about 0.4 Å of the sum of two covalent radii.", "scale": "The calculation gives only differences, so each functional is made to match one measured line of each element, which no shift depends on: Hf 4f7/2 at 14.2 eV from the Fermi level in hafnium (as given by the X-Ray Data Booklet), with HSE06 made to match r²SCAN on HfCl4 gas instead; N 1s at 405.52 eV in NH3 gas (as given by Jana and Herbert, 2023); Si 2p3/2 at 107.1 eV in SiH4 gas (our estimate from the 107.3 eV that Ozaki et al., 2016 give for Si 2p, which we take for the doublet's centre). ", "known_errors": "Our lab check was on OH, water and small molecules on oxides, half of them on TiO₂. r²SCAN missed 14 measured shifts between two lines of one element in one sample by 0.30 eV on average, or 11% of their mean size (HSE06 by 0.31 eV and PBEsol by 0.29 eV), and by 1.1 at most, and had the right sign in 14 of the 14 of 0.2 eV or more. It missed 4 distances between lines of unlike elements by 0.34 eV on average, or 0.16% (HSE06 by 0.26 eV and PBEsol by 0.53 eV), and by 0.5 at most. That met our own marks. It had no case like this one, with such a species on this sort of substrate, so these values' errors may be larger. A transition metal's own line in a compound is less sure: r²SCAN missed 6 measured shifts of Ti, Cr, Fe and Co between gases by 0.45 eV on average, or 18% (HSE06 by 0.30 eV). The scale of Hf is set in a metallic crystal, and carries over to other materials less well. On such scales r²SCAN's binding energies of gases were off from measurements by -0.1 to +0.1 eV for Sn, -1.2 to -0.3 eV for Ti, -1.1 to -0.3 eV for Cr, +0.3 to +0.4 eV for Fe and +0.2 to +0.9 eV for Co (at most 0.3%), and no other element was tested. A distance between such a line and another element's has that error too, and shifts between like compounds should be surer. On the molecules by which we chose the PAW files, r²SCAN's shifts differed on average from those of all-electron PySCF, whose whole core relaxes, by 0.04 eV for Hf (2%; 3 molecules; 0.25 eV in the final-state part alone), 0.04 eV for N (1%; 8 molecules; 0.02 eV in the final-state part alone) and 0.18 eV for Si (7%; 6 molecules; 0.11 eV in the final-state part alone). In tests on a few insulators and semiconductors, a line moved by 0.03 eV on average and 0.16 at most with the holes twice as far apart, at the same coverage (21 holes, in PBEsol); by 0.03 eV on average and 0.10 at most with a thicker slab (9 holes, in PBEsol); by 0.01 eV on average and 0.08 at most with a finer k-mesh (15 holes, in PBEsol); by 0.03 eV on average and 0.13 at most with a cutoff of 600 eV and exact projectors (9 holes, in r²SCAN). Between our thin slabs of one compound, the distance of the substrate's own lines from each other varies by up to about 0.4 eV (0.7 in SrTiO₃). No shift of a surface species from a free molecule was checked against measurements, and such a one also has the error of the face's vacuum level. The lines are for this coverage, and include the field of the species in the other cells. In three PBEsol tests outside metals, a quarter of the coverage moved a line by 0.14 to 0.37 eV, or 14 to 27% of the species' change to the vacuum level. A line also depends on its structure: bonds 0.02 Å shorter moved one molecule's Hf 4f by 0.22 eV.", "substrate": {"about": "Its own lines are of a hole on one atom near the clean slab's middle, which is only 4 Å under its outermost atoms, moved by their initial-state shifts to the mean of that element's atoms there.", "binding_energy_eV": {"Si 2p3/2": {"r²SCAN": 104.67, "HSE06": 104.68, "PBEsol": 104.55}, "N 1s": {"r²SCAN": 400.42, "HSE06": 400.44, "PBEsol": 400.55}}, "standard_deviation_of_those_atoms'_levels_in_r²SCAN_eV": {"Si": 0.05, "N": 0.1}, "electronic_permittivity_in_the_slab's_middle_in_r²SCAN": 4.0, "change_of_the_vacuum_level_from_the_clean_face's_in_r²SCAN_eV": 0.44}, "lines": [{"line": "Hf 4f7/2", "atom": "Hf1", "which_is": "Hf in H6HfN3, bonded to 3 N, and to 2 N of the surface", "atoms_like_it_with_itself": 1, "bond_lengths_ang": {"N": [2.04, 2.06, 2.1], "surface N": [2.13, 2.53]}, "height_over_the_clean_face's_outermost_heavy_atom_ang": 1.5, "binding_energy_eV": {"r²SCAN": 19.49, "HSE06": 19.42, "PBEsol": 19.16}, "shifts": [{"from": "free Hf(NEtMe)4's Hf bonded to 4 N", "eV": {"r²SCAN": -0.65, "HSE06": -0.71, "PBEsol": -0.7}, "initial-state_part_in_r²SCAN_eV": -0.17, "final-state_part_in_r²SCAN_eV": -0.48}], "in_r²SCAN": {"bader_charge_without_and_with_the_hole_e": [2.46, 2.5], "species'_gain_of_bader_electrons_with_the_hole": 0.4, "correction_for_the_hole's_images_already_included_eV": 2.32}}, {"line": "N 1s", "atom": "N2", "which_is": "N in H6HfN3, bonded to 2 H and Hf", "atoms_like_it_with_itself": 3, "bond_lengths_ang": {"H": [1.01, 1.01], "Hf": [2.1]}, "hydrogen_bonds": ["accepted from N, 2.02 Å from the H"], "height_over_the_clean_face's_outermost_heavy_atom_ang": 2.2, "binding_energy_eV": {"r²SCAN": 401.29, "HSE06": 401.29, "PBEsol": 401.37}, "shifts": [{"from": "the substrate's own line", "eV": {"r²SCAN": 0.87, "HSE06": 0.86, "PBEsol": 0.82}, "initial-state_part_in_r²SCAN_eV": 0.03, "final-state_part_in_r²SCAN_eV": 0.84}, {"from": "free NH3's N bonded to 3 H", "eV": {"r²SCAN": -4.23, "HSE06": -4.23, "PBEsol": -4.15}, "initial-state_part_in_r²SCAN_eV": -1.69, "final-state_part_in_r²SCAN_eV": -2.54}], "in_r²SCAN": {"bader_charge_without_and_with_the_hole_e": [-1.43, -1.27], "species'_gain_of_bader_electrons_with_the_hole": 0.19, "range_of_the_like_atoms'_initial-state_shifts_from_this_one_eV": [-0.02, 0.13], "correction_for_the_hole's_images_already_included_eV": 2.39}}, {"line": "N 1s", "atom": "N3", "which_is": "surface N bonded to 2 H and Si, and to Hf of the species", "atoms_like_it_with_itself": 1, "bond_lengths_ang": {"H": [1.01, 1.02], "Si": [1.76], "species Hf": [2.53]}, "height_over_the_clean_face's_outermost_heavy_atom_ang": 0.1, "binding_energy_eV": {"r²SCAN": 402.73, "HSE06": 402.75, "PBEsol": 402.69}, "shifts": [{"from": "the substrate's own line", "eV": {"r²SCAN": 2.31, "HSE06": 2.31, "PBEsol": 2.14}, "initial-state_part_in_r²SCAN_eV": 1.5, "final-state_part_in_r²SCAN_eV": 0.81}], "in_r²SCAN": {"bader_charge_without_and_with_the_hole_e": [-1.61, -1.44], "correction_for_the_hole's_images_already_included_eV": 2.12}}, {"line": "N 1s", "atom": "N4", "which_is": "surface N bonded to H and Si, and to Hf of the species", "atoms_like_it_with_itself": 1, "bond_lengths_ang": {"H": [1.01], "Si": [1.7], "species Hf": [2.13]}, "hydrogen_bonds": ["accepted from N, 2.30 Å from the H"], "height_over_the_clean_face's_outermost_heavy_atom_ang": 0.1, "binding_energy_eV": {"r²SCAN": 400.29, "HSE06": 400.3, "PBEsol": 400.43}, "shifts": [{"from": "the substrate's own line", "eV": {"r²SCAN": -0.13, "HSE06": -0.13, "PBEsol": -0.12}, "initial-state_part_in_r²SCAN_eV": -0.3, "final-state_part_in_r²SCAN_eV": 0.17}], "in_r²SCAN": {"bader_charge_without_and_with_the_hole_e": [-1.81, -1.48], "correction_for_the_hole's_images_already_included_eV": 2.14}}], "agreement_of_the_functionals": {"shifts_whose_sign_they_agree_on": 5, "shifts_whose_sign_they_disagree_on": 0, "their_mean_span": "0.07 eV, or 5% of the shifts' mean size"}, "clean_face's_top_atoms'_binding_energies_in_r²SCAN_eV": ["N bonded to 2 H and Si, 0.0 Å deep: 402.16", "N bonded to H and 2 Si, 1.5 Å deep: 400.95", "N bonded to 3 Si, 1.2 Å deep: 400.59", "N bonded to 3 Si, 2.9 Å deep: 400.64"], "structure": {"about": "In Å, with z along the outward normal. The atoms with lines are numbered, and the rest of the species and the slab's nearest atoms follow.", "cell_ang": [[13.158, 0.0, 0.0], [-6.579, 11.395, 0.0], [0.0, 0.0, 23.0]], "atoms": ["Hf1 0.00 0.00 0.00", "N2 -0.72 1.85 0.68", "N3 1.43 1.60 -1.34", "N4 -0.79 -1.43 -1.36", "H -1.34 1.88 1.48", "H -0.30 2.77 0.58", "N -0.92 -1.00 1.52", "H -0.77 -0.88 2.51", "H -1.69 -1.65 1.39", "N 1.89 -0.50 0.65", "H 2.69 0.11 0.68", "H 2.04 -1.27 1.28", "H -0.94 -2.40 -1.13", "H 1.09 2.53 -1.14", "H 2.44 1.63 -1.22", "Si -1.38 -0.82 -2.84", "Si 0.97 1.00 -2.93", "H -2.25 2.03 -0.62", "H 3.11 -1.17 -1.16", "H 1.30 -1.19 -2.29", "N -0.73 0.80 -2.70", "N 1.68 -0.54 -2.98", "N -3.07 -0.61 -2.95", "H -0.01 -4.09 -2.25", "H -0.36 3.90 -2.13", "N -0.95 -1.63 -4.33", "H 3.16 3.86 -2.26", "N -2.80 2.12 -1.48", "N 1.49 1.80 -4.36", "N 3.49 3.18 -2.94", "N -0.75 -4.07 -2.95", "N 3.83 -1.80 -1.47", "H 4.30 -2.21 -0.67", "H -3.41 0.05 -2.25", "H -1.49 5.20 -1.15", "N -0.75 3.51 -2.98"]}, "run_times": ["the ground state of a slab in VASP, in PBEsol and then r²SCAN and then HSE06, with its answer to a field (168 atoms): 2,187 s on 16 vCPUs (AMD EPYC).", "a core hole of a slab in VASP, in PBEsol and then r²SCAN and then HSE06, 4 runs (168 atoms): 1,110 to 1,840 s each on 16 vCPUs (AMD EPYC, Intel Xeon)."]}